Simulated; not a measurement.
{"formula": "Y3NiHg2In3", "space_group": "P-62m", "property": "orbital make-up of the electronic states", "method": {"name": "r²SCAN, with Löwdin's projections of the states", "program": "our DFT code", "known_error": "In our tests on 61 crystals, our DFT code and VASP agreed within 0.05 eV on a centre and 1 point on a share nine times in ten, but another choice of orbitals often changes a share by 10 to 60% of itself, and typically moves a centre by 0.1 eV, or by 0.3 for an early metal's d and 0.7 for a metal's p."}, "notes": ["Our DFT code projects the states on free atoms' orbitals, made orthogonal by Löwdin's method, and our own script averages over energy, so counts and shares are approximate.", "A shell's centre is the mean energy of the middle 80% of its filled states, over all its element's atoms, and its marks are the means around their 10% and 90% points. Its count includes its share of the bonds, so a formally empty shell has one too.", "Energies are from the Fermi level, and states are counted down to −12 eV, or −17 for Y 4d, Hg 5d, In 5s and In 5p. A shell may have gaps between its marks, so its centre is a mean and needn't be a level. Weight in a distant band can pull a mark far out, and the centre too.", "Densities of states are of both spins, and are converged to about 5%, except beside narrow peaks and in dips. Those at the Fermi level are averaged over about 0.1 eV, so beside a steep edge they take in its tail.", "The rest of the states lies in shells that aren't named, such as most elements' outer s, or in no orbital, as between the atoms. Most metals' empty p shells aren't projected on, so their neighbours' counts and shares take in part of that weight.", "The d shell of Y is wide enough to take in part of the neighbours' states, so its weight in the filled states and at the Fermi level can be too high.", "These states are calculated without spin–orbit coupling, which would split Hg 5d and In 5p."], "structure": {"cell": {"a": 7.617, "c": 4.093}, "sites": [["Y", "3f", 0.3942, 0, 0], ["Ni", "1a", 0, 0, 0], ["Hg", "2d", "1/3", "2/3", 0.5], ["In", "3g", 0.7627, 0, 0.5]], "relaxed_in": "r²SCAN", "starting_structure": "a calculated one from the Alexandria database"}, "values": {"filled_shells": {"Y 4d": {"electrons_per_atom": 2.2, "centre_eV": -2.13, "lower_mark_eV": -6.7, "upper_mark_eV": -0.3}, "Ni 3d": {"electrons_per_atom": 8.9, "centre_eV": -1.71, "lower_mark_eV": -2.5, "upper_mark_eV": -1.0}, "Hg 5d": {"electrons_per_atom": 9.8, "centre_eV": -8.03, "lower_mark_eV": -8.3, "upper_mark_eV": -7.7}, "In 5s": {"electrons_per_atom": 1.2, "centre_eV": -5.93, "lower_mark_eV": -8.6, "upper_mark_eV": -2.6}, "In 5p": {"electrons_per_atom": 2.6, "centre_eV": -2.66, "lower_mark_eV": -6.8, "upper_mark_eV": -0.5}}, "states_at_the_fermi_level_per_eV_per_atom": 0.41, "mean_states_per_eV_per_atom_in_ranges_from_the_fermi_level": {"−1.5 to 0 eV": 0.73, "−0.3 to 0 eV": 0.44, "0 to 0.3 eV": 0.38, "0 to 1.5 eV": 0.52}, "shares_at_the_fermi_level_percent": {"Y 4d": 54, "In 5p": 26, "Ni 3d": 6, "Hg 5d": 1, "In 5s": 1, "the rest": 12}, "states_at_the_fermi_level_per_eV_per_atom_of_its_element": {"Y 4d": 0.67, "Ni 3d": 0.21, "Hg 5d": 0.023, "In 5s": 0.015, "In 5p": 0.32}}, "ground_state": {"method": "r²SCAN", "program": "our DFT code", "energy_above_hull_meV_per_atom": 0, "magnetic_order": "none"}, "notes_on_the_results": {"notes": ["Within 1.5 eV of the Fermi level the density of states, per eV and atom and averaged over about 0.1 eV, is highest (1.10) at the lower end of that range. Within 1.5 eV of the Fermi level it is lowest (0.32) at +0.30 eV."]}, "run_times": {"this_property": ["Our DFT code, r²SCAN single point with density of states (9 atoms, 324 k-points, 1,600-point k-mesh for the density of states): 35 s on 16 vCPUs (Intel Xeon)."]}}